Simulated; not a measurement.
{"formula": "K3TcO3", "space_group": "Cmcm", "property": "magnetic ordering temperature, exchange couplings and magnons", "method": {"name": "r²SCAN fit to collinear orders' energies, with a classical Monte Carlo", "program": "The DFT code and UppASD 6.0.2", "known_error": "On insulators in our tests, it came within a quarter of the measured ordering temperature for 8 of 17, and was mostly too high."}, "notes": ["The couplings are from the energies of collinear orders, with the relaxed crystal held. 16 runs were made, in cells of up to 28 atoms. The k-meshes have 18 to 36 points.", "The magnons are from linear spin-wave theory without anisotropy.", "The Curie–Weiss temperature is much rougher than an ordering temperature, and can have the wrong sign where couplings compete.", "A coupling's neighbours are the number of such pairs that an atom of its first site has, on average.", "With the same couplings, quantum spins S would have mean-field and Curie–Weiss temperatures (S + 1)/S times as large as these classical ones.", "The remaining notes are on the crystal's structure and ground state.", "r²SCAN can choose the wrong magnetic order, or give one to a crystal that really has none."], "caution": "The crystal's structure or ground state is in some doubt; see the notes after the results.", "structure": {"cell": {"a": 9.07, "b": 11.252, "c": 5.582}, "sites": [["K", "4c", 0, 0.1062, 0.25], ["K", "8g", 0.2033, 0.3882, 0.25], ["Tc", "4c", 0, 0.7027, 0.25], ["O", "4c", 0, 0.8662, 0.25], ["O", "8g", 0.1784, 0.6263, 0.25]], "relaxed_in": "r²SCAN", "starting_structure": "a calculated one from the Alexandria database"}, "values": {"neel_temperature_K": 7.8, "mean_field_temperature_K": 11, "curie_weiss_temperature_K": -16, "model_keeps_the_order": true, "magnon_bandwidth_meV": 3.1, "fastest_magnon_speed_km_per_s": 1.7, "slowest_magnon_speed_km_per_s": 1.1, "mean_spins_with_what_they_induce_μB": {"Tc": 2.0}, "chief_couplings": [{"pair": "Tc–Tc", "distance_Å": 5.35, "neighbours": 2, "spins": "opposed", "J_meV": -0.48}, {"pair": "Tc–Tc", "distance_Å": 5.43, "neighbours": 4, "spins": "opposed", "J_meV": -0.48}, {"pair": "Tc–Tc", "distance_Å": 5.58, "neighbours": 2, "spins": "parallel", "J_meV": -0.16}, {"pair": "Tc–Tc", "distance_Å": 7.23, "neighbours": 4, "spins": "parallel", "J_meV": -0.06}, {"pair": "Tc–Tc", "distance_Å": 7.25, "neighbours": 2, "spins": "opposed", "J_meV": -0.27}, {"pair": "Tc–Tc", "distance_Å": 9.07, "neighbours": 2, "spins": "parallel", "J_meV": -0.02}]}, "ground_state": {"method": "r²SCAN", "program": "dft", "energy_above_hull_meV_per_atom": 0, "magnetic_order": "antiferromagnetic"}, "notes_on_the_results": {"notes": ["They are fitted to E = −Σ J e·e over pairs of unit vectors, so a positive J favours parallel spins. There are 7 couplings, out to 9.1 Å, which take in those of longer bonds. Of the couplings, 1 is too small to tell from none, and taken as none. The fit misses the energies by 0.00 meV per spin, where those energies span 3.4 meV per spin.", "All of one atom's couplings add up to: Tc +2.79 meV. In such a sum each counts as positive where it favours this order. In the model, parallel spins lie 3.4 meV per spin above this order, with the structure held.", "In the model this order is stable against every small turn, so no spiral, canting or other order lies lower.", "The remaining notes are on the crystal's structure and ground state.", "The crystal's relaxation began in space group P2_1/m with 14 atoms in the primitive cell, and ended within 0.03 Å of the higher symmetry of space group Cmcm.", "Learned potentials relaxed some other structures of this formula and put them higher, and DFT didn't calculate them, so one may still be lower.", "Without a U, the gap in r²SCAN of a compound with moments on an open d shell can be several times too narrow."]}, "run_times": {"this_property": ["r²SCAN single point, 2 runs (14 atoms, 36 k-points, spin-polarised): 21 to 22 s each on 4 vCPUs (Intel Xeon).", "r²SCAN single point, 14 runs (28 atoms, spin-polarised): from 5 s to 25 s (both of those: 18 k-points) on 16 vCPUs, summing to 3.0 min.", "UppASD, classical Heisenberg Monte Carlo temperature scan with the model's ground state and spin waves (2 spins and 16 couplings per cell, supercells of some thousands of spins): 20 s on 16 vCPUs (AMD EPYC).", "Together these used 57 vCPU-minutes."]}}